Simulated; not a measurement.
{"step": "CH3CHC(O)CHC* + O* → CH3CC(O)CHC* + OH*", "face": "Ru(0001)", "about": "Part of a network of reactions for the thermal atomic layer deposition of Ru on itself. The slab was cut from the crystal at rev-vdW-DF2's lattice (a = 2.711, c = 4.276 Å), and is 6.4 Å thick, with its lowest 50% of atoms held. In rev-vdW-DF2's tests of this slab with Cl, CO and an adatom, a finer k-mesh than the energies' moved an energy of adsorption by up to 0.01 eV (0.5%), a wider cell (where the site was the same) by 0.01 eV (0.6%), and more held layers by 0.07 eV (3.3%), where the percentages are of those energies' mean size.", "method": "Plane-wave PAW DFT in our DFT code. rev-vdW-DF2 made the structures and vibrations, from starts that learned potentials proposed, and r²SCAN+rVV10, optB88-vdW and RPBE are single points on those structures. optB88-vdW is close kin to rev-vdW-DF2, so their agreement shows little, and RPBE has no dispersion, so it binds large fragments too weakly. A star marks what is adsorbed. Each fragment is alone in its cell on a clean face, where a film that grows is crowded and rough. Energies are electronic, with no zero-point energy unless they say so. The slab is Ru64, with its lowest 32 atoms held, in a cell of 1.02 nm² by 25 Å, with a dipole correction. Its k-mesh is 2×2 shifted for structures and 3×3 shifted for energies, which are extrapolated from a Gaussian smearing of 0.2 eV. Each energy had a search for lower electronic states. rev-vdW-DF2's also tested for a magnet, and the other methods have spin only where it found one. Wavenumbers are with the slab held still, so by the reduced mass the stretch of a bond to one of its atoms is too low, by up to about half where that atom is much the lighter. Reactants and products are each at their lowest found, and apart, from runs that aren't among those timed here. Atoms count as bonded within 1.22 times the sum of their covalent radii plus 0.1 Å, and hollows of different stacking aren't told apart.", "search": "The learned potential PET-MAD began 18 scans and 40 guesses with the bonds half made, and refined the lowest, which it also tried at 24 other places. Another learned potential climbed from 32 copies of the lowest tops. DFT tried 2 of the lowest paths, and a lower one may exist. Moves between sites and conformers are taken to be faster than the step. One calculator jumped between all these structures, which is the likely cause of any warning on its trajectory's energy.", "known_errors": ["Against 15 barriers of small molecules on Ru, Rh, Ir and NiAl, derived from measurements (three are those of functionals that match molecular beams, one of them RPBE), the mean absolute error was 0.41 eV (46% of the mean size) in rev-vdW-DF2, 0.50 (55%) in r²SCAN+rVV10, 0.35 (39%) in optB88-vdW and 0.16 (18%) in RPBE. On average rev-vdW-DF2 put the 7 from the gas 0.56 eV (77%) too low, the 5 splittings on the surface 0.29 eV (31%) too low and the 3 recombinations 0.28 eV (22%) too high. In rev-vdW-DF2, 29 differences between them of over 0.2 eV (0.87 on average) were 58% off, and 86% had the right sign. So rev-vdW-DF2 missed our pass mark (0.2 eV and 25%, with differences under 50% off and 85% right in sign). RPBE met it. Trends between faces are barely tested. No measured case had a halogen, a precursor or a large ligand, or was on Mo or a silicide.", "A random 162 steps were searched again on PET-MAD alone, about three times as hard and from another seed. In rev-vdW-DF2 its top was over 0.1 eV lower (about 14% of a typical barrier) in 24, and that much higher in 11. Only 10 of the lower ones were converged saddles that lead to the products, and those were at most 0.5 eV lower.", "As a test of the program alone, VASP made r²SCAN+rVV10 single points on the same structures for 1099 steps of smaller fragments without spin. Its barriers differed from our DFT code's by a mean 0.004 eV (0.6% of their mean size), and by at most 0.03."], "outcome": "The top is a saddle that was converged on DFT's forces, with a negative curvature along its mode. DFT relaxations from its two sides gave the structures before and after it. Those could stop at 0.05 eV/Å, so either may be a shelf and no true minimum.", "top_above_the_reactants_eV": {"rev-vdW-DF2": 1.8, "r²SCAN+rVV10": 1.92, "optB88-vdW": 1.92, "RPBE": 1.83, "range": "0.12 eV, 6% of their mean size (0.12 eV without RPBE)"}, "reaction_energy_eV": {"rev-vdW-DF2": 0.93, "r²SCAN+rVV10": 1.04, "optB88-vdW": 0.99, "RPBE": 0.75, "range": "0.29 eV, 31% of their mean size (0.11 eV without RPBE)", "signs": "agree"}, "rates": {"about": "By transition-state theory, at kT/h over the highest in free energy of the top and the two sides, with no tunnelling, diffusion or count of equivalent paths. Where two fragments meet, a constant is per site, and is to be multiplied by both coverages. The adsorbate's atoms vibrate harmonically on a rigid slab, with imaginary modes and those under 50 cm⁻¹ raised to that, which understates the entropy of what is loosely bound.", "°C": [200, 300, 400], "forward": {"rev-vdW-DF2_zero_point_change_to_the_top_eV": -0.18, "rev-vdW-DF2_prefactor_over_the_top_at_300_°C_per_s": "1.6e+13", "log10_rate_constant_per_s": {"rev-vdW-DF2": [-4.2, -1.0, 1.2], "r²SCAN+rVV10": [-5.4, -2.1, 0.2], "optB88-vdW": [-5.4, -2.1, 0.3], "RPBE": [-4.5, -1.3, 0.9], "range": [1.2, 1.1, 1.0], "range_without_RPBE": [1.2, 1.1, 1.0]}}, "backward": {"rev-vdW-DF2_zero_point_change_to_the_top_eV": -0.11, "rev-vdW-DF2_prefactor_over_the_top_at_300_°C_per_s": "1.9e+12", "log10_rate_constant_per_s": {"rev-vdW-DF2": [4.2, 5.6, 6.6], "r²SCAN+rVV10": [4.1, 5.5, 6.5], "optB88-vdW": [3.7, 5.2, 6.2], "RPBE": [2.0, 3.8, 5.0], "range": [2.2, 1.8, 1.6], "range_without_RPBE": [0.5, 0.4, 0.4]}}}, "in_rev-vdW-DF2": {"apart": {"CH3CHC(O)CHC*": "C to 3 Ru; C to 1 Ru (×3); O to 1 Ru", "O*": "O to 3 Ru", "CH3CC(O)CHC*": "C to 3 Ru (×2); C to 1 Ru (×2); H to 1 Ru", "OH*": "O to 3 Ru"}, "along_the_path": {"before": {"eV_against_the_top_on_the_structures_mesh": -1.38, "parting_C6–H7_Å": 1.11, "forming_H7–O12_Å": 2.47, "bonded": "C to 3 Ru; C to 1 Ru (×3); O to 1 Ru; O to 3 Ru"}, "top": {"eV_against_the_top_on_the_structures_mesh": 0.0, "parting_C6–H7_Å": 1.63, "forming_H7–O12_Å": 1.29, "bonded": "C to 3 Ru; C to 1 Ru (×2); O to 1 Ru; C to 2 Ru; H to 1 Ru; O to 3 Ru"}, "after": {"eV_against_the_top_on_the_structures_mesh": -0.83, "parting_C6–H7_Å": 3.04, "forming_H7–O12_Å": 0.98, "bonded": "C to 3 Ru; C to 1 Ru (×2); O to 1 Ru; C to 2 Ru; O to 3 Ru"}}, "at_the_top": {"bonds_to_the_slab_Å": {"C1–Ru(s)": [1.97, 2.06, 2.11], "C2–Ru(s)": [2.28], "C4–Ru(s)": [2.32], "O5–Ru(s)": [2.12], "C6–Ru(s)": [2.16, 2.2], "H7–Ru(s)": [1.85], "O12–Ru(s)": [2.08, 2.12, 2.14]}, "own_bonds_Å": {"C1–C2": 1.42, "C2–C4": 1.5, "C4–O5": 1.3, "C4–C6": 1.5, "C6–C8": 1.52}, "bader_charge_e": -1.76, "bader_charges_e": {"C1": -0.51, "C2": -0.1, "C4": 0.66, "O5": -1.05, "C6": -0.35, "C8": 0.03, "O12": -0.92}, "work_function_eV": {"clean": 5.3, "with_it": 4.87}, "d_band_centre_of_the_bonded_atoms_when_clean_eV": -1.46, "largest_move_of_a_slab_atom_Å": 0.14, "wavenumbers_cm-1": "1576i 123 163 193 210 228 289 294 312 315 371 399 431 450 482 515 598 665 729 777 911 981 1020 1027 1122 1158 1289 1307 1347 1394 1420 1496 2880 2937 2974 3043", "structure_Å": "C1 0.00 0.00 1.28; C2 -0.62 0.96 2.13; H3 -0.15 1.54 2.92; C4 -2.11 0.84 2.04; O5 -2.88 1.88 2.13; C6 -2.69 -0.53 1.82; H7 -4.28 -0.16 1.83; C8 -2.53 -1.56 2.92; H9 -2.80 -2.57 2.58; H10 -3.18 -1.32 3.78; H11 -1.49 -1.59 3.28; O12 -5.45 0.18 1.42; Ru(s) -1.47 -0.76 0.05; Ru(s) 1.41 -0.72 0.10; Ru(s) -0.06 1.71 0.05; Ru(s) -2.75 1.77 0.02; Ru(s) -4.03 -0.71 0.08; Ru(s) -6.84 -0.69 0.08; Ru(s) -5.47 1.73 0.05"}}, "run_times": ["a search for a fragment's poses with the learned potential PET-MAD (75 atoms): 368 s on 16 vCPUs (AMD EPYC).", "a search for a step's saddles with the learned potential PET-MAD (76 atoms): 1,104 s on 16 vCPUs (AMD EPYC).", "rev-vdW-DF2 search for a saddle and its ends in our DFT code, with the learned potential PET-MAD choosing the steps (76 atoms): 865 s on 16 vCPUs (AMD EPYC).", "rev-vdW-DF2 relaxation of a slab in our DFT code (64 atoms): 29 s on 16 vCPUs (AMD EPYC).", "rev-vdW-DF2 single point on a slab in our DFT code, with a search for lower electronic states, 3 runs (64 to 76 atoms): 18 to 319 s each on 16 vCPUs (AMD EPYC).", "r²SCAN+rVV10 single point on a slab in our DFT code, with a search for lower electronic states, 2 runs (64 to 76 atoms): 115 to 220 s each on 16 vCPUs (AMD EPYC).", "optB88-vdW single point on a slab in our DFT code, with a search for lower electronic states, 2 runs (64 to 76 atoms): 35 to 72 s each on 16 vCPUs (AMD EPYC).", "RPBE single point on a slab in our DFT code, with a search for lower electronic states, 2 runs (64 to 76 atoms): 31 to 61 s each on 16 vCPUs (AMD EPYC).", "searches for saddles and their ends with a learned potential, and not DFT (76 atoms): 25 s on one shared H100.", "rev-vdW-DF2 force constants of an adsorbate by finite differences in our DFT code, 2 runs (76 atoms): 757 to 794 s each on 16 vCPUs (AMD EPYC)."]}